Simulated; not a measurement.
{"film": "Ru", "face": "Ru(0001)", "precursor": "Ru(C6H6)(tmm)", "co_reactants": ["O2", "H2"], "abbreviations": {"tmm": "trimethylenemethane, C4H6", "C6H6": "benzene, C6H6"}, "about": "A calculated cycle of thermal atomic layer deposition (ALD), in growth on one face of the film itself, so it says nothing of nucleation on another material. Its values are calculated, and use a measurement only where they say so. The precursor and the process may never have been tried, and volatility wasn't calculated. * marks an adsorbed species, (g) a gas and (s) a solid. Formulas show which atoms are joined, and no multiple bonds.", "caveat": "In rev-vdW-DF2's tests of this slab with Cl, CO and an adatom, a finer k-mesh than the energies' moved an energy of adsorption by up to 0.01 eV (0.5%), a wider cell (where the site was the same) by 0.01 eV (0.6%), and more held layers by 0.07 eV (3.3%), where the percentages are of those energies' mean size.", "series": ["Thermal ALD on Ru(0001) with O2 and then H2, in which the metal's precursor changes", "Thermal ALD on Ru(0001) from Ru(C6H6)(tmm), in which the co-reactant changes", "Thermal ALD from Ru(C6H6)(tmm) and O2 and then H2, in which the film or its face changes"], "conditions": "Ru(C6H6)(tmm) at 10 Pa for 2 s, then O2 at 100 Pa for 10 s, then H2 at 100 Pa for 10 s, each followed by 5 s in vacuum.", "method": {"slab": "The slab was cut from the crystal at rev-vdW-DF2's lattice (a = 2.711, c = 4.276 Å), and is 6.4 Å thick, with its lowest 50% of atoms held.", "dft": "Plane-wave PAW DFT in our DFT code. Each adsorbed fragment and each step was calculated alone on a slab about 11 to 14 Å wide. Learned potentials proposed poses and paths, and rev-vdW-DF2 gave the structures and the adsorbates' harmonic vibrations. r²SCAN+rVV10, optB88-vdW and RPBE are single points on those. optB88-vdW is close kin to rev-vdW-DF2, so their agreement shows little. RPBE has no dispersion, and can leave a molecule unbound on those structures, which acts as a false barrier to its landing, so its kinetics means little for bulky precursors.", "network": "The steps were listed by rule: the loss of each ligand, the scissions of small fragments, chosen transfers of H and of ligands, and the ways to volatile products. A step outside that list may be faster. A metal complex or silane that any of our cycles doses is taken only in the pose in which it lands, even where a step makes it on the face. Some have a form that is lower by 0.2 to about 2 eV, so such a step can be far too slow. A larger ligand breaks down only by the one or two routes that a rough search with the learned potential PET-MAD found easiest, and takes H in one order. That choice matters: for one Ru precursor, adding other cycles' carbon fragments cut the growth 7 to 600 times, and the precursor's own deposition thousands of times.", "rates": "Harmonic transition-state theory, on the adsorbates' own modes less a saddle's lowest, with those under 50 cm⁻¹ raised to that, and ideal gases with their full entropy. There's no tunnelling, and equivalent paths count once. Diffusion and a molecule's landing in its adsorbed state are assumed to have no barrier. An atom joins or leaves a solid, with no barrier, as a bare adatom. On a flat face a lone one usually lies well above the solid, so the last ligand may leave more easily at a real step or island. A metal atom can also do so with one of the face's O, as at a kink, and in a further run with one halogen. Either can give etching, which may or may not be real. Where DFT's layers of a compound film's own elements, or of Al or Zn, gather into islands, atoms also pass straight between those and the solids, which can speed etching as well as growth, though a step's values are a lone adatom's. Other atoms first have to leave theirs.", "simulation": "Our own mean-field rate equations, with 15 sites a nm² and nothing fitted to measurements, ran from the clean face for up to 100 cycles. Residues can go on building up for thousands, so even a growth that isn't marked as still changing may later fall, or stop. By-products never return, one with a metal, Si or B but no C or H leaves no faster than its vapour pressure in that functional allows (where it isn't also a reactant, and the calculated solids and 100 Pa of O2 can make it up; RPBE's is often many powers of ten above the others', and can give false etching), and the face keeps its structure. In a cycle, residues stay on top and block the face, and a solid that their chemical potentials favour is only noted. The precursor was also run by itself, on the steps that all its cycles on this face share, and once more with its metal's carbides, nitrides, oxides and phosphides free to grow and one atomic layer of the film within reach. Any carbon of its own can also become graphite, with no barrier, in a third such run, and in no other. In those three its own O, and its N except on a nitride, are crowded as its other fragments are. No other solid has a surface of its own, so the model can miss the growth of an oxide that ends a real window. The cycles ended sooner only where they repeated exactly, or were very slow to integrate. Any others are marked as still changing if their deposit varied by over 5% plus 0.005 atoms a nm² in the last 30, unless they swing. A swing's mean can depend on the time steps. Bare foreign adatoms that are under 1e-20 a site name no solid, unless the face also holds islands of them, or bare carbon chains.", "crowding": "A fragment's binding weakens as in DFT's layers of it, or of one with the same two or more atoms other than H, and steeply beyond the densest, which a small cell can make too sharp for a large ligand. Any other, and NH3, is raised by the layer's spreading pressure times its van der Waals footprint, and if it's volatile by at most its binding. Any attraction in DFT's layers is left out, unless single atoms gather into islands. A gas with a calculated vapour pressure counts as volatile above 1e-4 Pa, a sharp switch that can itself start or stop the growth. Only this cycle's own layers lend their curves, so another cycle on this face may crowd the same fragment differently. A molecule that may lie on top of the layer takes almost no room, so one that evaporates slowly can pile up past a layer. A metal complex's saddle is raised as its reactants are, and any other by the mean of its two sides. There are no hydrogen bonds between unlike species, so NH3 and H2O are hindered too much. In 5678 of our rev-vdW-DF2 calculations of a fragment or a saddle in a layer of another, made after this rule was chosen, the mean rise was 0.52 eV, and 0.80 eV by this rule, whose mean error was 0.50 eV (77% of the rises' mean size). 40% of those layers were of O, CO, Cl or F, and 75% on pure metals. A full layer can jam, since a step's products need their whole size in it, which can give a false lack of growth. Growth can be very sensitive to those sizes: making one residue 7% smaller cut one cycle's a hundredfold, and giving fragments that differ only in H their own sizes, in place of one, moved some onsets by over 200 K, in several functionals alike. The model also assumes that H crowds only H, that bare metal atoms crowd only each other, that a co-reactant's own O, N, halogen, Si, B, Al or Zn species crowd only each other (but for O beside a halide or oxide precursor), and that all the rest crowd each other. In DFT's layers those groups do crowd each other. The assumption stands in for a real layer's defects and for reactions on top of it, so the groups' amounts can add up to more than a real face holds. One further run has a single group. Where a layer was calculated in two cells, and its lone fragment binds more strongly in the wider one than in the narrower, that gain is left out, as is any smaller repulsion."}, "checks_against_measurements": ["This model missed our pass mark against published processes (70% of each outcome right, and temperatures within 50 K, better than guessing their median and 75% in order). So did an earlier version, whose cases guided its changes. It ran at its own doses, on flat faces, and is fitted to no case, but wasn't built blind to any. Growth counted, self-limited or not, at any temperature that the paper tried, unless one foreign solid stayed favoured. The figures are rev-vdW-DF2's. Its new cases are too few for a pass. Of 6 processes that grew the metal, it grew it in 3, but all of those are just old cases with one more dose. In 6 that grew an oxide or a nitride, it grew no metal, but nothing else either. For 7 precursors, its temperatures of decomposition were a mean 219 K from the published ones (42% of the absolute temperature; +162 K with its sign), or 120 K (23%; +40 K) if their carbon can become graphite, against 85 K for guessing their median. Many of the published ones are only upper bounds, and one is disputed. On the old cases, which are no test of the changes, it grew the metal in 19 of the 24 that did (RPBE in 4, and rev-vdW-DF2 in 2 if every adsorbate crowds every other), and wrongly in 3 of the 11 that didn't. It was off by 78 K (16%; +58 K) in 18 lowest reported temperatures of growth, against 47 K for guessing, and by 267 K (50%; +255 K) in 8 of decomposition, or 126 K (24%; +37 K) with graphite, against 86 K. Temperatures outside 50 to 650 °C count as those ends, and without graphite 9 of the 15 precursors didn't decompose below 650 °C. Most of the processes that grew the metal burn the ligands of Ru, Rh or Ir, and none confirms the model's growth from a chloride, or of a silicide or an aluminide.", "Against the tabulated enthalpies of 26 whole reactions of 12 precursors (halides, carbonyls and RuO₄), for each molecule of precursor, the mean absolute error was 1.57 eV (47% of the mean size) in rev-vdW-DF2, 1.59 (47%) in r²SCAN+rVV10, 1.94 (57%) in optB88-vdW and 1.76 (52%) in RPBE. Every one was too far uphill in every method, so the methods' spread doesn't show this error. VASP repeated three of them in all but RPBE, and was a further 0.05 to 0.36 eV uphill (2% to 13% of the error). In rev-vdW-DF2, 93 differences between them of over 0.3 eV (5.1 on average) were 15% off, and 95% had the right sign. So rev-vdW-DF2 missed our pass mark (0.5 eV and 15%). For 3 that burn two precursors' ligands, the mean absolute error was 5.53 eV (8.9% of the mean size) in rev-vdW-DF2, 4.46 (7.1%) in r²SCAN+rVV10, 5.67 (9.1%) in optB88-vdW and 4.88 (7.8%) in RPBE. So rev-vdW-DF2 missed our pass mark (the same).", "Against 15 barriers of small molecules on Ru, Rh, Ir and NiAl, derived from measurements (three are those of functionals that match molecular beams, one of them RPBE), the mean absolute error was 0.41 eV (46% of the mean size) in rev-vdW-DF2, 0.50 (55%) in r²SCAN+rVV10, 0.35 (39%) in optB88-vdW and 0.16 (18%) in RPBE. On average rev-vdW-DF2 put the 7 from the gas 0.56 eV (77%) too low, the 5 splittings on the surface 0.29 eV (31%) too low and the 3 recombinations 0.28 eV (22%) too high. In rev-vdW-DF2, 29 differences between them of over 0.2 eV (0.87 on average) were 58% off, and 86% had the right sign. So rev-vdW-DF2 missed our pass mark (0.2 eV and 25%, with differences under 50% off and 85% right in sign). RPBE met it. Trends between faces are barely tested. No measured case had a halogen, a precursor or a large ligand, or was on Mo or a silicide.", "Against 9 binding energies of H, O and small molecules on Ru, Rh and Ir, derived from measurements, the mean absolute error was 0.33 eV (29% of the mean size) in rev-vdW-DF2, 0.49 (43%) in r²SCAN+rVV10, 0.33 (29%) in optB88-vdW and 0.29 (25%) in RPBE. In rev-vdW-DF2, all of them were too strong. RPBE's error is mostly that of NH₃ and two alkanes, which it binds too weakly or not at all. In rev-vdW-DF2, 7 differences between them of over 0.2 eV (0.61 on average) were 25% off, and 100% had the right sign. So rev-vdW-DF2 missed our pass mark (0.2 eV and 25%, with differences under 50% off and 85% right in sign). Trends between faces are barely tested. No measured case had a halogen, a precursor or a large ligand, or was on Mo or a compound."], "this_network": {"fragments": 106, "steps": {"with a saddle": 174, "with no saddle on their lowest proposed path": 3, "with an estimated top": 4}, "layers": 12}, "how_steps_are_given": "Each functional's list is the reaction energy and the barrier (electronic, in eV), and log10 of the rate constant per second at 200, 300 and 400 °C. All are for the bare face, and count from reactants that lie apart, so crowding changes them. A rate is the constant times each reactant's coverage, and a landing's is for one site at its dose's pressure. The bonds and the prefactor are rev-vdW-DF2's, and the prefactor goes with the electronic barrier at 300 °C. The lists of fastest steps rank only scissions, chosen transfers and desorption, and not additions or most other reverse steps, which may be faster.", "cycle": {"simulation": "rev-vdW-DF2's at 300 °C", "outcome": "self-limited growth", "its last cycle's balance for each Ru atom, to two figures, without traces but with side reactions, which an endless supply of gas can make huge": "Ru(C6H6)(tmm)(g) + 5.7 O2(g) → Ru(s) + 0.97 C6H6(g) + 4.2 CO2(g) + 3.1 H2O(g)", "route": "One closed route along that cycle's net flows, for one unit of Ru. Others run beside it, so its net reaction needn't be the balance. On balance this route takes up no H2.", "net": {"reaction": "Ru(C6H6)(tmm)(g) + 11/2 O2(g) → Ru(s) + C6H6(g) + 4 CO2(g) + 3 H2O(g)", "electronic energy, and free energy at 200, 300 and 400 °C with each gas at 1 bar, in eV": {"rev-vdW-DF2": [-24.64, -25.4, -25.59, -25.78], "r²SCAN+rVV10": [-24.38, -25.14, -25.33, -25.52], "optB88-vdW": [-24.68, -25.44, -25.63, -25.82], "RPBE": [-24.29, -25.05, -25.24, -25.43]}, "agreement": "The functionals agree on the sign at 300 °C, where they differ by up to 0.39 eV, or 2% of its mean size.", "by_other_methods": {"about": "Enthalpy at 298 K, partly from measurement. The gases and the solid's free atoms are in each method, in Gaussians, with rev-vdW-DF2's vibrations. The atoms condense by their elements' measured enthalpies of sublimation (CRC Handbook, 2000), and a compound forms from its elements in rev-vdW-DF2. It has no spin–orbit coupling, whose lowering of a heavy atom would put deposition further downhill. No rate or simulation uses it. Against the tabulated enthalpies of 12 reductions of gaseous halides and oxides by H₂, the mean absolute error was 0.46 eV (20% of the mean size) in ωB97M-V, 0.55 (23%) in ωB97M(2) and 0.35 (15%) in CCSD(T). So ωB97M-V missed our pass mark (0.5 eV and 15%). On the 26 reactions by which the slabs' methods were checked, the mean absolute error was 0.72 eV (21% of the mean size) in ωB97M-V, 0.85 (25%) in ωB97M(2) and 0.32 (9.4%) in CCSD(T). On the 3 that burn ligands, the mean absolute error was 1.68 eV (2.7% of the mean size) in ωB97M-V, 1.68 (2.7%) in ωB97M(2) and 0.32 (2.1%) in CCSD(T) (on the 1 that gave a value). No scored case had Rh or Ir.", "enthalpy_at_25_°C_eV": {"CCSD(T)": -25.78, "ωB97M-V": -25.99, "ωB97M(2)": -25.12}}}, "doses": [{"dose": "Ru(C6H6)(tmm)", "sum": "Ru(C6H6)(tmm)(g) → Ru(s) + C6H6(g) + 1/2 CHCCHCC* + 1/2 CCHC* + 9/4 H2(g)", "steps": [{"step": "Ru(C6H6)(tmm)(g) → Ru(C6H6)(tmm)*", "rev-vdW-DF2": [-1.74, 0.0, 3.7, 3.7, 3.6], "r²SCAN+rVV10": [-2.09, 0.0, 3.7, 3.7, 3.6], "optB88-vdW": [-1.64, 0.0, 3.7, 3.7, 3.6], "RPBE": [0.19, 0.19, -2.0, -1.5, -1.1]}, {"step": "Ru(C6H6)(tmm)* → Ru(CH2C(CH)CH2)(C6H6)* + H*", "rev-vdW-DF2": [-2.59, 0.62, 7.4, 8.3, 8.9], "r²SCAN+rVV10": [-2.74, 0.66, 7.0, 7.9, 8.6], "optB88-vdW": [-2.54, 0.66, 7.0, 7.9, 8.6], "RPBE": [-2.11, 0.4, 9.7, 10.2, 10.5], "bonds_at_the_saddle": "C–H 1.51 Å", "log10_prefactor": 13.7}, {"step": "Ru(CH2C(CH)CH2)(C6H6)* → Ru(C6H6)* + CH2C(CH)CH2*", "rev-vdW-DF2": [0.04, 0.33, 9.6, 10.2, 10.6], "r²SCAN+rVV10": [-0.04, 0.32, 9.6, 10.2, 10.6], "optB88-vdW": [0.05, 0.33, 9.6, 10.2, 10.6], "RPBE": [-0.12, 0.29, 10.0, 10.5, 10.9], "bonds_at_the_saddle": "Ru–C 2.75 Å", "log10_prefactor": 13.1}, {"step": "Ru(C6H6)* → Ru* + C6H6*", "note": "Its top is the highest of several saddles.", "rev-vdW-DF2": [-0.42, 0.63, 5.4, 6.4, 7.1], "r²SCAN+rVV10": [-0.5, 0.64, 5.3, 6.4, 7.1], "optB88-vdW": [-0.25, 0.75, 4.1, 5.3, 6.2], "RPBE": [0.34, 1.38, -2.7, -0.2, 1.5], "bonds_at_the_saddle": "Ru–C 2.63 Å", "log10_prefactor": 11.9}, {"step": "C6H6* → C6H6(g)", "rev-vdW-DF2": [2.45, 2.45, -9.6, -5.1, -1.9], "r²SCAN+rVV10": [2.83, 2.83, -13.7, -8.5, -4.8], "optB88-vdW": [2.2, 2.2, -7.0, -2.9, -0.1], "RPBE": [0.64, 0.64, 9.6, 10.8, 11.6], "log10_prefactor": 16.4}, {"step": "CH2C(CH)CH2* → CH2C(C)CH2* + H*", "rev-vdW-DF2": [-0.33, 0.27, 11.1, 11.5, 11.8], "r²SCAN+rVV10": [-0.38, 0.26, 11.2, 11.6, 11.8], "optB88-vdW": [-0.29, 0.3, 10.7, 11.2, 11.5], "RPBE": [-0.29, 0.3, 10.7, 11.2, 11.5], "bonds_at_the_saddle": "C–H 1.59 Å", "log10_prefactor": 13.8}, {"step": "CH2C(C)CH2* → CH2C(C)CH* + H*", "rev-vdW-DF2": [0.1, 0.64, 7.6, 8.6, 9.3], "r²SCAN+rVV10": [0.06, 0.63, 7.7, 8.7, 9.4], "optB88-vdW": [0.21, 0.74, 6.5, 7.7, 8.5], "RPBE": [0.19, 0.72, 6.8, 7.9, 8.7], "bonds_at_the_saddle": "C–H 1.65 Å", "log10_prefactor": 14.2}, {"step": "CH2C(C)CH* → CH2C(C)C* + H*", "rev-vdW-DF2": [0.2, 0.74, 6.7, 7.8, 8.6], "r²SCAN+rVV10": [0.14, 0.72, 6.9, 8.0, 8.8], "optB88-vdW": [0.31, 0.85, 5.5, 6.8, 7.8], "RPBE": [0.33, 0.88, 5.2, 6.6, 7.6], "bonds_at_the_saddle": "C–H 1.65 Å", "log10_prefactor": 14.3}, {"step": "CH2C(C)C* → CH2CC* + C*", "rev-vdW-DF2": [-0.64, 0.5, 8.3, 9.3, 9.9], "r²SCAN+rVV10": [-0.77, 0.55, 7.8, 8.8, 9.5], "optB88-vdW": [-0.68, 0.42, 9.2, 10.0, 10.5], "RPBE": [-0.7, 0.29, 10.6, 11.1, 11.5], "bonds_at_the_saddle": "C–C 1.89 Å", "log10_prefactor": 13.7}, {"step": "CH2CC* → CHCC* + H*", "rev-vdW-DF2": [-0.01, 0.69, 6.7, 7.8, 8.6], "r²SCAN+rVV10": [-0.09, 0.67, 7.0, 8.0, 8.8], "optB88-vdW": [0.07, 0.77, 5.9, 7.1, 8.0], "RPBE": [0.12, 0.8, 5.5, 6.8, 7.8], "bonds_at_the_saddle": "C–H 1.55 Å", "log10_prefactor": 13.9}, {"step": "CHCC* → C2* + CH*", "times": "1/2", "rev-vdW-DF2": [-0.22, 1.0, 2.4, 4.2, 5.4], "r²SCAN+rVV10": [-0.32, 1.02, 2.2, 4.0, 5.3], "optB88-vdW": [-0.2, 1.01, 2.3, 4.1, 5.4], "RPBE": [-0.18, 1.01, 2.3, 4.1, 5.4], "bonds_at_the_saddle": "C–C 2.40 Å", "log10_prefactor": 13.0}, {"step": "CHCC* + C* → CCHCC*", "times": "1/2", "rev-vdW-DF2": [0.09, 1.17, 0.6, 2.7, 4.3], "r²SCAN+rVV10": [0.23, 1.35, -1.3, 1.2, 3.0], "optB88-vdW": [0.09, 1.16, 0.7, 2.8, 4.3], "RPBE": [0.04, 1.15, 0.9, 3.0, 4.5], "bonds_at_the_saddle": "C–C 2.04 Å", "log10_prefactor": 13.0}, {"step": "CCHCC* + CH* → CHCCHCC*", "times": "1/2", "rev-vdW-DF2": [-0.07, 1.15, 0.9, 3.0, 4.5], "r²SCAN+rVV10": [0.01, 1.26, -0.2, 2.1, 3.7], "optB88-vdW": [-0.07, 1.18, 0.6, 2.8, 4.3], "RPBE": [-0.09, 1.15, 0.9, 3.1, 4.6], "bonds_at_the_saddle": "C–C 2.03 Å", "log10_prefactor": 13.2}, {"step": "C2* + H* → CHC*", "times": "1/2", "rev-vdW-DF2": [-0.48, 0.82, 4.7, 6.3, 7.4], "r²SCAN+rVV10": [-0.42, 0.89, 4.1, 5.7, 6.9], "optB88-vdW": [-0.52, 0.83, 4.7, 6.3, 7.3], "RPBE": [-0.55, 0.82, 4.8, 6.3, 7.4], "bonds_at_the_saddle": "C–H 1.60 Å", "log10_prefactor": 13.5}, {"step": "CHC* + C* → CCHC*", "times": "1/2", "rev-vdW-DF2": [0.33, 1.23, 0.0, 2.3, 3.9], "r²SCAN+rVV10": [0.47, 1.34, -1.1, 1.4, 3.1], "optB88-vdW": [0.3, 1.25, -0.1, 2.2, 3.8], "RPBE": [0.27, 1.23, 0.1, 2.3, 3.9], "bonds_at_the_saddle": "C–C 1.90 Å", "log10_prefactor": 13.1}, {"step": "2 H* → H2*, with no saddle by assumption", "times": "9/4", "note": "Many starts of H2* fell apart as they relaxed on the learned potential PET-MAD, so the simulation lets it split and rejoin with no saddle, beside any path that has one. DFT didn't test that.", "reaction_energy_eV": {"r²SCAN+rVV10": 0.77, "optB88-vdW": 0.67, "RPBE": 0.66}}, {"step": "H2* → H2(g)", "times": "9/4", "rev-vdW-DF2": [0.52, 0.52, 9.1, 9.9, 10.5], "r²SCAN+rVV10": [0.69, 0.69, 7.3, 8.5, 9.3], "optB88-vdW": [0.44, 0.44, 9.9, 10.6, 11.1], "RPBE": [0.28, 0.28, 11.6, 12.0, 12.3], "log10_prefactor": 14.5}, {"step": "Ru* → Ru(s)", "reaction_energy_eV": {"rev-vdW-DF2": -1.34, "r²SCAN+rVV10": -1.37, "optB88-vdW": -1.26, "RPBE": -1.24}}]}, {"dose": "O2", "sum": "1/2 CHCCHCC* + 1/2 CCHC* + 11/2 O2(g) → 4 CO2(g) + 3/4 H2(g) + 3 O*", "steps": [{"step": "CHCCHCC* → CCHCC* + CH*", "times": "1/2", "rev-vdW-DF2": [0.07, 1.22, 0.9, 3.1, 4.7], "r²SCAN+rVV10": [-0.01, 1.25, 0.6, 2.8, 4.4], "optB88-vdW": [0.07, 1.25, 0.6, 2.9, 4.4], "RPBE": [0.09, 1.24, 0.7, 2.9, 4.5], "bonds_at_the_saddle": "C–C 2.03 Å", "log10_prefactor": 13.8}, {"step": "CCHCC* → CHCC* + C*", "times": "1/2", "rev-vdW-DF2": [-0.09, 1.08, 2.1, 4.0, 5.4], "r²SCAN+rVV10": [-0.23, 1.12, 1.7, 3.7, 5.1], "optB88-vdW": [-0.09, 1.08, 2.1, 4.1, 5.4], "RPBE": [-0.04, 1.1, 1.9, 3.8, 5.2], "bonds_at_the_saddle": "C–C 2.04 Å", "log10_prefactor": 13.5}, {"step": "CCHC* → CHC* + C*", "times": "1/2", "rev-vdW-DF2": [-0.33, 0.91, 4.3, 5.9, 7.1], "r²SCAN+rVV10": [-0.47, 0.86, 4.7, 6.3, 7.4], "optB88-vdW": [-0.3, 0.95, 3.9, 5.6, 6.8], "RPBE": [-0.27, 0.96, 3.7, 5.5, 6.7], "bonds_at_the_saddle": "C–C 1.90 Å", "log10_prefactor": 13.9}, {"step": "CHCC* → C2* + CH*", "times": "1/2", "values": "as above"}, {"step": "O2(g) → O2*", "times": "11/2", "rev-vdW-DF2": [-1.0, 0.0, 5.2, 5.1, 5.1], "r²SCAN+rVV10": [-0.82, 0.0, 5.2, 5.1, 5.1], "optB88-vdW": [-1.02, 0.0, 5.2, 5.1, 5.1], "RPBE": [-0.36, 0.0, 5.2, 5.0, 4.7]}, {"step": "O2* → 2 O*, with no saddle by assumption", "times": "11/2", "note": "Many starts of O2* fell apart as they relaxed on the learned potential PET-MAD, so the simulation lets it split and rejoin with no saddle, beside any path that has one. DFT didn't test that.", "reaction_energy_eV": {"rev-vdW-DF2": -5.12, "r²SCAN+rVV10": -5.59, "optB88-vdW": -5.11, "RPBE": -4.73}}, {"step": "CHC* + O* → CHCO*", "rev-vdW-DF2": [0.84, 2.14, -9.6, -5.6, -2.8], "r²SCAN+rVV10": [0.98, 2.37, -12.0, -7.6, -4.5], "optB88-vdW": [0.85, 2.1, -9.2, -5.3, -2.5], "RPBE": [0.65, 2.05, -8.7, -4.9, -2.2], "bonds_at_the_saddle": "C–O 1.81 Å", "log10_prefactor": 13.2}, {"step": "CHCO* → CO* + CH*", "rev-vdW-DF2": [-0.89, 0.36, 10.0, 10.6, 11.1], "r²SCAN+rVV10": [-0.95, 0.43, 9.3, 10.1, 10.6], "optB88-vdW": [-0.99, 0.34, 10.2, 10.8, 11.3], "RPBE": [-1.11, 0.26, 11.1, 11.5, 11.9], "bonds_at_the_saddle": "C–C 1.74 Å", "log10_prefactor": 13.8}, {"step": "CH* → C* + H*", "times": "2", "rev-vdW-DF2": [0.05, 0.84, 5.2, 6.6, 7.6], "r²SCAN+rVV10": [-0.04, 0.82, 5.4, 6.8, 7.8], "optB88-vdW": [0.11, 0.9, 4.6, 6.1, 7.2], "RPBE": [0.12, 0.9, 4.7, 6.2, 7.2], "bonds_at_the_saddle": "C–H 1.62 Å", "log10_prefactor": 14.1}, {"step": "C2* + H* → CHC*", "times": "1/2", "values": "as above"}, {"step": "C* + O* → CO*", "times": "3", "rev-vdW-DF2": [0.25, 2.28, -10.4, -6.1, -3.2], "r²SCAN+rVV10": [0.44, 2.51, -12.7, -8.1, -4.8], "optB88-vdW": [0.18, 2.3, -10.6, -6.3, -3.3], "RPBE": [-0.21, 2.21, -9.6, -5.5, -2.6], "bonds_at_the_saddle": "C–O 1.77 Å", "log10_prefactor": 13.9}, {"step": "CO* + O* → CO2*", "times": "4", "rev-vdW-DF2": [1.39, 1.67, -4.9, -1.8, 0.4], "r²SCAN+rVV10": [1.45, 1.85, -6.7, -3.3, -0.9], "optB88-vdW": [1.46, 1.68, -5.0, -1.9, 0.3], "RPBE": [1.5, 1.68, -4.9, -1.8, 0.3], "bonds_at_the_saddle": "O–C 1.69 Å", "log10_prefactor": 12.9}, {"step": "CO2* → CO2(g)", "times": "4", "rev-vdW-DF2": [0.5, 0.5, 10.9, 11.8, 12.4], "r²SCAN+rVV10": [0.74, 0.74, 8.3, 9.7, 10.6], "optB88-vdW": [0.45, 0.45, 11.4, 12.2, 12.8], "RPBE": [-0.37, 0.0, 13.0, 13.1, 13.1], "log10_prefactor": 16.2}, {"step": "2 H* → H2*, with no saddle by assumption", "times": "3/4", "values": "as above"}, {"step": "H2* → H2(g)", "times": "3/4", "values": "as above"}]}, {"dose": "H2", "sum": "3 H2(g) + 3 O* → 3 H2O(g)", "steps": [{"step": "H2(g) → H2*", "times": "3", "rev-vdW-DF2": [-0.52, 0.0, 5.8, 5.7, 5.7], "r²SCAN+rVV10": [-0.69, 0.0, 5.8, 5.7, 5.7], "optB88-vdW": [-0.44, 0.0, 5.8, 5.7, 5.7], "RPBE": [-0.28, 0.0, 5.8, 5.7, 5.7]}, {"step": "H2* → 2 H*, with no saddle by assumption", "times": "3", "note": "Many starts of H2* fell apart as they relaxed on the learned potential PET-MAD, so the simulation lets it split and rejoin with no saddle, beside any path that has one. DFT didn't test that.", "reaction_energy_eV": {"r²SCAN+rVV10": -0.77, "optB88-vdW": -0.67, "RPBE": -0.66}}, {"step": "H* + O* → OH*", "times": "6", "rev-vdW-DF2": [0.73, 1.64, -3.7, -0.7, 1.5], "r²SCAN+rVV10": [0.81, 1.77, -5.1, -1.8, 0.5], "optB88-vdW": [0.7, 1.64, -3.7, -0.7, 1.5], "RPBE": [0.67, 1.62, -3.5, -0.5, 1.6], "bonds_at_the_saddle": "O–H 1.33 Å", "log10_prefactor": 13.8}, {"step": "2 OH* → H2O* + O*", "times": "3", "rev-vdW-DF2": [-0.2, 0.33, 9.9, 10.3, 10.6], "r²SCAN+rVV10": [-0.18, 0.43, 8.9, 9.5, 10.0], "optB88-vdW": [-0.21, 0.33, 9.9, 10.4, 10.7], "RPBE": [-0.39, 0.18, 11.5, 11.7, 11.8], "bonds_at_the_saddle": "O–H 1.30 Å, H–O 1.16 Å", "log10_prefactor": 13.3}, {"step": "H2O* → H2O(g)", "times": "3", "rev-vdW-DF2": [0.61, 0.61, 9.0, 9.9, 10.6], "r²SCAN+rVV10": [0.74, 0.74, 7.6, 8.8, 9.6], "optB88-vdW": [0.61, 0.61, 9.0, 10.0, 10.6], "RPBE": [0.17, 0.17, 13.0, 13.1, 13.1], "log10_prefactor": 15.3}]}]}, "competing_reactions": {"fastest_steps_of_each_reactant_and_ligand": {"Ru(C6H6)(tmm)*": [{"step": "Ru(C6H6)(tmm)* → Ru(CH2C(CH)CH2)(C6H6)* + H*", "values": "as above"}, {"step": "Ru(C6H6)(tmm)* → Ru(cyclo[CCHCHCHCHCH])(tmm)* + H*", "rev-vdW-DF2": [-3.18, 0.7, 6.6, 7.6, 8.3], "r²SCAN+rVV10": [-3.56, 0.69, 6.6, 7.7, 8.4], "optB88-vdW": [-2.86, 0.78, 5.7, 6.9, 7.7], "RPBE": [-1.95, 0.75, 6.0, 7.2, 8.0], "bonds_at_the_saddle": "C–H 1.60 Å", "log10_prefactor": 13.7}, {"step": "Ru(C6H6)(tmm)* + O* → Ru(C6H6)* + CH2C(CH2)CH2O*", "note": "Its top isn't a converged saddle, but is held where a learned potential's was.", "rev-vdW-DF2": [-1.55, 5.1, 6.3, 7.1], "r²SCAN+rVV10": [-1.64, 0.79, 4.2, 5.6, 6.6], "optB88-vdW": [-1.51, 0.65, 5.7, 6.8, 7.6], "RPBE": [-1.25, 0.41, 8.3, 8.9, 9.4], "log10_prefactor": 12.5}, {"step": "Ru(C6H6)(tmm)* → Ru(C6H6)(tmm)(g)", "rev-vdW-DF2": [1.74, 1.74, -1.8, 1.4, 3.5], "r²SCAN+rVV10": [2.09, 2.09, -5.6, -1.8, 0.9], "optB88-vdW": [1.64, 1.64, -0.8, 2.2, 4.3], "RPBE": [-0.19, 0.0, 13.0, 13.1, 13.1], "log10_prefactor": 16.6}], "O2*": [{"step": "O2* → 2 O*", "note": "Its lowest proposed path had no saddle. Any further barrier is the height of a pose on that path over the lowest one.", "rev-vdW-DF2": [-5.12, 0.0, 13.0, 13.1, 13.1], "r²SCAN+rVV10": [-5.59, 0.0, 13.0, 13.1, 13.1], "optB88-vdW": [-5.11, 0.0, 13.0, 13.1, 13.1], "RPBE": [-4.73, 0.0, 13.0, 13.1, 13.1], "log10_prefactor": 13.1}, {"step": "O2* → O2(g)", "rev-vdW-DF2": [1.0, 1.0, 5.8, 7.5, 8.7], "r²SCAN+rVV10": [0.82, 0.82, 7.7, 9.1, 10.1], "optB88-vdW": [1.02, 1.02, 5.5, 7.3, 8.5], "RPBE": [0.36, 0.36, 12.6, 13.1, 13.1], "log10_prefactor": 16.3}], "H2*": [{"step": "H2* → 2 H*", "rev-vdW-DF2": [0.04, 13.0, 13.1, 13.1], "r²SCAN+rVV10": [-0.77, 0.02, 13.0, 13.1, 13.1], "optB88-vdW": [-0.67, 0.05, 13.0, 13.1, 13.1], "RPBE": [-0.66, 0.04, 13.0, 13.1, 13.1], "bonds_at_the_saddle": "H–H 1.18 Å", "log10_prefactor": 13.4}, {"step": "H2* → H2(g)", "values": "as above"}], "tmm*": [{"step": "tmm* → CH2C(CH)CH2* + H*", "rev-vdW-DF2": [0.2, 0.77, 6.4, 7.6, 8.4], "r²SCAN+rVV10": [0.14, 0.75, 6.6, 7.7, 8.5], "optB88-vdW": [0.34, 0.91, 5.0, 6.4, 7.4], "RPBE": [0.33, 0.88, 5.2, 6.6, 7.6], "bonds_at_the_saddle": "C–H 1.60 Å", "log10_prefactor": 14.4}, {"step": "tmm* + O* → CH2C(CH)CH2* + OH*", "rev-vdW-DF2": [0.93, 1.88, -5.0, -1.8, 0.5], "r²SCAN+rVV10": [0.95, 1.96, -5.8, -2.5, -0.1], "optB88-vdW": [1.04, 2.02, -6.5, -3.0, -0.6], "RPBE": [0.99, 1.97, -6.0, -2.6, -0.2], "bonds_at_the_saddle": "C–H 1.50 Å, H–O 1.24 Å", "log10_prefactor": 14.8}], "C6H6*": [{"step": "C6H6* → cyclo[CCHCHCHCHCH]* + H*", "rev-vdW-DF2": [0.28, 0.84, 5.3, 6.6, 7.6], "r²SCAN+rVV10": [0.26, 0.86, 5.0, 6.4, 7.4], "optB88-vdW": [0.35, 0.9, 4.6, 6.1, 7.1], "RPBE": [0.34, 0.89, 4.7, 6.2, 7.2], "bonds_at_the_saddle": "C–H 1.66 Å", "log10_prefactor": 14.0}, {"step": "C6H6* + O* → cyclo[CCHCHCHCHCH]* + OH*", "rev-vdW-DF2": [1.02, 1.84, -5.4, -2.2, 0.1], "r²SCAN+rVV10": [1.07, 1.99, -7.0, -3.5, -1.0], "optB88-vdW": [1.05, 1.88, -5.8, -2.5, -0.2], "RPBE": [1.01, 1.84, -5.4, -2.2, 0.1], "bonds_at_the_saddle": "C–H 1.52 Å, H–O 1.19 Å", "log10_prefactor": 14.0}, {"step": "C6H6* → C6H6(g)", "values": "as above"}]}, "the_precursor_alone": {"about": "One dose and purge of the precursor on the clean face at 400 °C, in rev-vdW-DF2's simulation.", "gases_given_off_less_taken_up_per_nm2": {"H2(g)": 7.4, "Ru(C6H6)(tmm)(g)": -2.1, "C6H6(g)": 0.92}, "left_on_each_nm2": {"CCHC*": 5.3}, "one_of_its_routes": "Ru(C6H6)(tmm)(g) → Ru(s) + C6H6(g) + 4/3 CCHC* + 7/3 H2(g)", "steps": [{"step": "Ru(C6H6)(tmm)(g) → Ru(C6H6)(tmm)*", "values": "as above"}, {"step": "Ru(C6H6)(tmm)* → Ru(CH2C(CH)CH2)(C6H6)* + H*", "values": "as above"}, {"step": "Ru(CH2C(CH)CH2)(C6H6)* → Ru(C6H6)* + CH2C(CH)CH2*", "values": "as above"}, {"step": "Ru(C6H6)* → Ru* + C6H6*", "values": "as above"}, {"step": "C6H6* → C6H6(g)", "values": "as above"}, {"step": "CH2C(CH)CH2* → CH2C(C)CH2* + H*", "values": "as above"}, {"step": "CH2C(C)CH2* → CH2C(C)CH* + H*", "values": "as above"}, {"step": "CH2C(C)CH* → CH2CC* + CH*", "times": "1/3", "rev-vdW-DF2": [-0.5, 0.8, 5.6, 7.0, 8.0], "r²SCAN+rVV10": [-0.6, 0.85, 5.0, 6.5, 7.6], "optB88-vdW": [-0.48, 0.77, 5.9, 7.2, 8.2], "RPBE": [-0.49, 0.66, 7.0, 8.2, 9.0], "bonds_at_the_saddle": "C–C 1.87 Å", "log10_prefactor": 14.0}, {"step": "CH2C(C)CH* → CH2C(C)C* + H*", "times": "2/3", "values": "as above"}, {"step": "CH2C(C)C* → CH2CC* + C*", "times": "2/3", "values": "as above"}, {"step": "CH2CC* → CH2C* + C*", "rev-vdW-DF2": [-0.57, 1.02, 2.2, 4.1, 5.4], "r²SCAN+rVV10": [-0.69, 1.01, 2.3, 4.1, 5.4], "optB88-vdW": [-0.57, 1.03, 2.1, 4.0, 5.3], "RPBE": [-0.53, 1.03, 2.1, 4.0, 5.3], "bonds_at_the_saddle": "C–C 2.02 Å", "log10_prefactor": 13.1}, {"step": "CH2C* → CHC* + H*", "rev-vdW-DF2": [-0.1, 0.81, 6.2, 7.5, 8.4], "r²SCAN+rVV10": [-0.18, 0.77, 6.6, 7.8, 8.7], "optB88-vdW": [0.03, 0.94, 4.8, 6.3, 7.4], "RPBE": [0.05, 0.93, 4.9, 6.4, 7.4], "bonds_at_the_saddle": "C–H 1.48 Å", "log10_prefactor": 14.6}, {"step": "CH* + C* → CHC*", "times": "1/3", "rev-vdW-DF2": [0.3, 1.35, -1.4, 1.1, 2.9], "r²SCAN+rVV10": [0.41, 1.48, -2.8, 0.0, 1.9], "optB88-vdW": [0.32, 1.36, -1.5, 1.1, 2.8], "RPBE": [0.26, 1.31, -0.9, 1.5, 3.2], "bonds_at_the_saddle": "C–C 2.12 Å", "log10_prefactor": 13.0}, {"step": "CHC* + C* → CCHC*", "times": "4/3", "values": "as above"}, {"step": "2 H* → H2*, with no saddle by assumption", "times": "7/3", "values": "as above"}, {"step": "H2* → H2(g)", "times": "7/3", "values": "as above"}, {"step": "Ru* → Ru(s)", "values": "as above"}]}, "by_thermodynamics": {"about": "Each reactant's most favourable overall reaction by itself or with the film, whatever its rate, among the calculated solids and this network's gases, by rev-vdW-DF2's free energy at 300 °C.", "Ru(C6H6)(tmm)": {"reaction": "Ru(C6H6)(tmm)(g) → Ru(s) + 7 C(s) + 3 CH4(g)", "electronic energy, and free energy at 200, 300 and 400 °C with each gas at 1 bar, in eV": {"rev-vdW-DF2": [-5.36, -6.56, -6.78, -6.99], "r²SCAN+rVV10": [-5.51, -6.7, -6.93, -7.14], "optB88-vdW": [-5.46, -6.66, -6.89, -7.1], "RPBE": [-4.43, -5.63, -5.85, -6.06]}, "agreement": "The functionals agree on the sign at 300 °C, where they differ by up to 1.08 eV, or 16% of its mean size."}, "O2": {"reaction": "Ru(s) + O2(g) → RuO2(s)", "electronic energy, and free energy at 200, 300 and 400 °C with each gas at 1 bar, in eV": {"rev-vdW-DF2": [-3.52, -2.56, -2.37, -2.18], "r²SCAN+rVV10": [-3.73, -2.77, -2.58, -2.4], "optB88-vdW": [-3.79, -2.83, -2.64, -2.45], "RPBE": [-2.5, -1.54, -1.35, -1.16]}, "agreement": "The functionals agree on the sign at 300 °C, where they differ by up to 1.29 eV, or 58% of its mean size."}, "H2": "none"}, "decomposition_in_the_gas": {"method": "Single points in Gaussian bases in our DFT code, on PBE0-D3(BJ) structures, for the single steps that a search with the learned potential OrbMol-v2 found likeliest. Saddles have transition-state theory's rates, and bonds that break without one a ceiling, from rejoining at every collision. The rates are for 10 Pa of the vapour in 100 Pa of N2, and are forward ones alone, so less is lost where the products rejoin. Surfaces, chains and routes of several steps aren't counted, and can be far faster. Against 5 measured rates of silanes' and aluminium alkyls' eliminations at high pressure, the rates were off by a mean factor of 18.1 in ωB97M-V, 19.8 in PBE0-D3(BJ) and 86.0 in r²SCAN-D4. As free-energy barriers, in ωB97M-V, 8 differences between them of over 0.2 eV (0.68 on average) were 29% off, and 100% had the right sign. So ωB97M-V missed our pass mark (tenfold, with differences under 50% off and 85% right in sign). No transition metal's rate was checked, nor the slowing at low pressure. These rates aren't in the simulation.", "Ru(C6H6)(tmm)": {"fastest_at_400_°C": "Ru(C6H6)(tmm) → Ru(tmm) + C6H6", "doubts": ["Some of these results are doubtful; see the notes after them."], "log10 of a ceiling on the calculated channels' forward rate per second at 200, 300 and 400 °C": {"ωB97M-V": [-11.8, -6.5, -2.8], "PBE0-D3(BJ)": [-12.4, -7.0, -3.2], "r²SCAN-D4": [-13.9, -8.2, -4.2], "ωB97M(2)": [-18.7, -12.2, -7.6], "CCSD(T)": [-16.1, -10.0, -5.8]}, "notes_on_the_results": {"doubts": ["ωB97M-V's energy of Ru(C6H6)(tmm) → Ru(tmm) + C6H6 is 39 kJ/mol below CCSD(T)'s 324 (both electronic), so the main value is unsure.", "The energy of Ru(C6H6)(tmm) → Ru(tmm) + C6H6 by ωB97M(2) lies 44 kJ/mol outside the other functionals' 285 to 304 (all electronic). Either side may be wrong."]}}, "O2": {"fastest_at_400_°C": "O2 → 2 O", "log10 of a ceiling on the calculated channels' forward rate per second at 200, 300 and 400 °C": {"ωB97M-V": [-48.3, -38.7, -32.0], "PBE0-D3(BJ)": [-49.1, -39.4, -32.5], "r²SCAN-D4": [-51.4, -41.2, -34.1], "ωB97M(2)": [-47.9, -38.4, -31.7], "CCSD(T)": [-45.8, -36.6, -30.2]}}, "H2": {"fastest_at_400_°C": "H2 → 2 H", "log10 of a ceiling on the calculated channels' forward rate per second at 200, 300 and 400 °C": {"ωB97M-V": [-39.8, -31.6, -25.8], "PBE0-D3(BJ)": [-38.0, -30.1, -24.5], "r²SCAN-D4": [-39.4, -31.3, -25.6], "ωB97M(2)": [-39.8, -31.6, -25.8], "CCSD(T)": [-40.2, -31.9, -26.1]}}}}, "simulated_growth": {"about": "Simulated every 25 °C. Growth is the metal's atoms a nm² in the last cycle, and counts from 0.15. It's unlimited, as in chemical vapour deposition, if it's over 30 or if a dose of the precursor by itself still deposits over a quarter as much after 200 to 1,900 s of it, on the shared steps, which lack any traps or routes that this cycle's add. That deposit may then still be changing, by tenfold or more. What one reactant deposits otherwise is named at about that share, and etching is a net loss of the metal. Such rates assume an endless supply of gas. Self-limited growth needn't be saturated, since the cycle may clear the residues that stop a reactant by itself. A window is where growth is self-limited, the metal's share of the deposit is within 9 at.% of the film's, the precursor doesn't go on depositing with its residues, and no foreign solid is named. One is named only if it's favoured at the end of every dose (in unlimited growth, of the precursor's), among the elements and the incomplete set of compounds, nearly all binary, that were calculated. The face also has to hold over one atom a nm² of each of its foreign elements, even if only in whole ligands, so a solid may be favoured within a window too. Of several, the one that gains most for each of its atoms is named, though another may be more stable. Where the cycles swing, and no solid passes that test in all of them, one that passes it in over half of them is named. All four functionals put every checked deposition from a halide, a carbonyl or RuO4 too far uphill, by about half of its enthalpy's mean size, so a lack of growth, or etching, may be false even where they agree.", "doubt": "The precursor's carbon has no sink in the model's main runs, so any that stays shuts the face, and limits the growth by assumption. A lack of deposition by the precursor alone, or a window's upper end, is therefore no sign that it's stable. In the other limit, if its carbon can also become graphite with no barrier, which may be too easy, the precursor alone first goes on depositing at 275 °C in rev-vdW-DF2. Only bare C atoms and chains become graphite, so any other fragments can jam the face, and delay that by over 100 K. RuO2 leaves as fast as its vapour pressure in the model allows at 500 °C in RPBE. That rate is an upper bound, and the pressure can be several powers of ten off, so any etching, onset or end of growth there is unsure. Up to 400 °C the film is etched as RuO4 in only some functionals (350 to 400 °C in RPBE), so that may be their error. Whether rev-vdW-DF2 has a window rests on which adsorbates are assumed to crowd each other.", "rev-vdW-DF2": {"outcomes": {"50 to 125 °C": "no growth of Ru, with solid RuO2 favoured", "150 °C": "no growth of Ru", "175 to 650 °C": "self-limited growth"}, "°C": [100, 150, 200, 250, 300, 350, 400], "Ru in a cycle": [0, 0.042, 3.3, 4.0, 4.0, 3.1, 2.3], "Ru from the precursor alone, with no sink for its carbon": [0, 0, 0, 0, 0, 0, 0], "Ru from the precursor alone, if its residues can form solids, and its carbon graphite, with no barrier": [0, 0, 0.0085, 0, 5.3, 26, 970], "earlier_cycles_that_did_grow_where_the_last_doesn't,_if_ten_or_more": {"150 °C": 23}, "where_the_layer_swings_from_cycle_to_cycle_so_that_the_last_ones'_mean_is_given": "125 °C", "C left in broken ligands by its first dose": [14, 14, 14, 15, 15, 16, 16], "at_150_°C_where_the_cycles_give_no_growth": {"left_on_each_nm2": {"O*": 13, "RuO(tmm)*": 2.4, "H*": 0.48}, "most_limiting_step": "H* + O* → OH*, in the dose and purge of H2. Its barrier on the bare face is 1.64 eV. Made ten times faster both ways, it raises the growth a few cycles later from 0.042 to 3, the most of 36 tried that pile up no residue. Over the last 20 of 200 more cycles the mean growth is 3 with that haste, and 0.042 without."}}, "r²SCAN+rVV10": {"outcomes": {"50 to 175 °C": "no growth of Ru, with solid RuO2 favoured", "200 to 650 °C": "self-limited growth"}, "°C": [100, 150, 200, 250, 300, 350, 400], "Ru in a cycle": [0, 0, 2.1, 2.6, 3.9, 4.0, 3.6], "Ru from the precursor alone, with no sink for its carbon": [0, 0, 0, 0, 0, 0, 0], "Ru from the precursor alone, if its residues can form solids, and its carbon graphite, with no barrier": [0, 0, 0, 2.9, 4.7, 5.8, 29], "C left in broken ligands by its first dose": [13, 12, 12, 14, 15, 15, 16], "at_175_°C_where_the_cycles_give_no_growth": {"left_on_each_nm2": {"O*": 14, "H*": 3.1, "RuO(tmm)*": 2.3, "CHCCHCC*": 0.084}, "most_limiting_step": "H* + O* → OH*, in the dose and purge of H2. Its barrier on the bare face is 1.77 eV. Made ten times faster both ways, it raises the growth a few cycles later from 0.0015 to 2.1, the most of 22 tried that pile up no residue. Over the last 20 of 200 more cycles the mean growth is 2.1 with that haste, and 0.0015 without."}}, "optB88-vdW": {"outcomes": {"50 to 150 °C": "no growth of Ru, with solid RuO2 favoured", "175 to 650 °C": "self-limited growth"}, "°C": [100, 150, 200, 250, 300, 350, 400], "Ru in a cycle": [0, 0.074, 3.9, 4.0, 3.4, 2.4, 2.3], "Ru from the precursor alone, with no sink for its carbon": [0, 0, 0, 0, 0, 0, 0], "Ru from the precursor alone, if its residues can form solids, and its carbon graphite, with no barrier": [0, 0, 0, 0, 5.0, 80, 2200], "still_changing_in_the_last_cycle": "150 °C", "earlier_cycles_that_did_grow_where_the_last_doesn't,_if_ten_or_more": {"150 °C": 39}, "C left in broken ligands by its first dose": [15, 14, 15, 15, 15, 16, 16], "at_150_°C_where_the_cycles_give_no_growth": {"left_on_each_nm2": {"O*": 14, "RuO(tmm)*": 2.1, "RuO(C6H6)*": 0.17}, "most_limiting_step": "H* + O* → OH*, in the dose and purge of H2. Its barrier on the bare face is 1.64 eV. Made ten times faster both ways, it raises the growth a few cycles later from 0.07 to 3.3, the most of 24 tried that pile up no residue. Over the last 20 of 200 more cycles the mean growth is 3.4 with that haste, and 0.0076 without."}}, "RPBE": {"outcomes": {"50 to 150 °C": "no growth of Ru, with solid RuO2 favoured", "175 to 325 °C": "no growth of Ru", "350 to 650 °C": "etching"}, "°C": [100, 150, 200, 250, 300, 350, 400], "Ru in a cycle": [0, 0, 0, 0, 0, -0.17, -1.1], "Ru from the precursor alone, with no sink for its carbon": [0, 0, 0, 0, 0, 0, 0], "Ru from the precursor alone, if its residues can form solids, and its carbon graphite, with no barrier": [0, 0, 0, 0, 0, 0, 0], "C left in broken ligands by its first dose": [0, 0, 0, 0, 0.012, 0.025, 0.049], "at_325_°C_where_the_cycles_give_no_growth": {"left_on_each_nm2": {"O*": 3.6}}}, "rev-vdW-DF2, if every adsorbate crowds every other": {"50 to 150 °C": "no growth of Ru, with solid RuO2 favoured", "175 to 325 °C": "no growth of Ru, with solid C favoured", "350 to 475 °C": "self-limited growth, with solid C favoured", "500 to 650 °C": "self-limited growth"}}, "one_simulated_cycle": {"about": "Cycle 3 of rev-vdW-DF2's simulation at 300 °C, on each nm². Only the largest amounts are given.", "doses": [{"dose": "Ru(C6H6)(tmm)", "gases_given_off_less_taken_up": {"H2(g)": 9.2, "Ru(C6H6)(tmm)(g)": -4.0, "C6H6(g)": 3.9, "CO(g)": 0.0083}, "left_after_its_purge": {"O*": 3.6, "CCHC*": 3.1, "CHCCHCC*": 1.3, "CCHCHCCHC*": 0.051}}, {"dose": "O2", "gases_given_off_less_taken_up": {"O2(g)": -23, "CO2(g)": 17, "H2(g)": 2.9, "H2O(g)": 0.08}, "left_after_its_purge": {"O*": 16}}, {"dose": "H2", "gases_given_off_less_taken_up": {"H2(g)": -12, "H2O(g)": 12}, "left_after_its_purge": {"O*": 3.7}}]}, "simulated_window_up_to_400_°C": {"rev-vdW-DF2": "175 to 400 °C", "r²SCAN+rVV10": "200 to 400 °C", "optB88-vdW": "175 to 400 °C", "RPBE": "none", "agreement": "The functionals disagree on whether there is one.", "rev-vdW-DF2, if every adsorbate crowds every other": "none", "what the precursor's own deposition leaves of each window if its carbon can also become graphite with no barrier": {"rev-vdW-DF2": "175 to 250 °C", "r²SCAN+rVV10": "200 to 225 and 275 °C", "optB88-vdW": "175 to 250 °C"}, "caveat": "Within rev-vdW-DF2's window, a long dose of the precursor by itself favours solid C. It might go on decomposing on that solid, which the model can't show, so a real window may end far lower.", "solids_within_a_cycle": "At 300 °C rev-vdW-DF2 favours solid C after Ru(C6H6)(tmm), by 0.70 eV an atom; and RuO2 after O2, by 0.68 eV an atom. The model keeps such atoms on top, for another dose to remove, so a real film may be less pure, or that solid."}}